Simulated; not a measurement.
{"formula": "Nb4WMo3", "space_group": "P4/mmm", "property": "Bader charges", "method": {"name": "r²SCAN, with Bader's analysis of the density", "program": "our DFT code", "known_error": "In our tests on over 100 crystals, our DFT code's and VASP's mean charges of an element differed by 0.01 e in the median, and by about 0.3 e at most, in perchlorates, where our DFT code's match a calculation with all the electrons."}, "notes": ["Sites are numbered by element in the order of the structure's list, and are given only where an element's atoms differ by 0.05 e or more.", "A Bader charge is not an oxidation state: in a salt it's usually smaller, and in an alloy it also counts how the atoms share the space.", "Our own script averages the atoms' charges, and gives any maximum of the density on a bond between two like atoms of a non-metal or metalloid to those atoms.", "Electrons between the atoms, as in an electride, count as an atom's unless the density has a maximum there.", "The values leave out spin–orbit coupling."], "structure": {"cell": {"a": 3.22, "c": 12.898}, "sites": [["Nb", "2g", 0, 0, 0.1258], ["Nb", "2g", 0, 0, 0.3753], ["W", "1c", 0.5, 0.5, 0], ["Mo", "1d", 0.5, 0.5, 0.5], ["Mo", "2h", 0.5, 0.5, 0.2502]], "relaxed_in": "r²SCAN", "starting_structure": "a calculated one from the Alexandria database"}, "values": {"mean_charges_e": {"Nb": 0.6, "W": -0.73, "Mo": -0.56}, "charges_of_unlike_sites_e": {"Nb1": 0.63, "Nb2": 0.57}, "mean_basin_volumes_Å3": {"Nb": 14.9, "W": 19.5, "Mo": 18.2}}, "ground_state": {"method": "r²SCAN", "program": "our DFT code", "energy_above_hull_meV_per_atom": 9, "magnetic_order": "none"}, "run_times": {"this_property": ["Our DFT code, r²SCAN single point with Bader charges (8 atoms, 676 k-points): 25 s on 4 vCPUs (AMD EPYC)."]}}